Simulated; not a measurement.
{"property": "formation energy and charge levels of a defect in a 2D semiconductor or insulator", "host": "monolayer HfS₂ (1T)", "formula": "HfS2", "defect": "an adatom of O", "symbol": "O_ad", "series": ["Adatoms on monolayer HfS₂, with what is put in changing", "Monolayers with O as an adatom, with the host changing"], "method": "Plane-wave PAW DFT in our DFT code, on a free-standing monolayer that repeats only in its plane, with no symmetry and no vibrations. r²SCAN+rVV10 made 87 rough relaxations in a cell of 36 sites at one k-point, from different sites, remade bonds, random moves and net spins, and from the lowest neutral shapes among 120 relaxations in the learned potential PET-MAD and in another. r²SCAN+rVV10 relaxed the lowest few at each charge in the main cell of 108 sites at Γ, and HSE06, which has no dispersion here, relaxed the lowest few of those, and each charge's shape at the next. r²SCAN+rVV10 also tried HSE06's lowest. rev-vdW-DF2 relaxed only r²SCAN+rVV10's lowest, or failing that HSE06's. Each of these three functionals has its own lattice, which is held. Forces were brought under 0.025 eV/Å. The charges from −2 to +2 were tried. The screened hybrid is a single point on HSE06's structure. It is r²SCAN with a share of exact exchange that follows the sheet's calculated screening, from 10% at short range to 100% at long range. Spin–orbit coupling is only in the values that name it, which are single points with any moment along the normal. Each listed charge's lowest state in the main cell was tested by our DFT code's search for lower electronic states. A charged cell is corrected to a lone defect by our own form of the dielectric-slab correction (after Komsa and others, Phys. Rev. X 4, 031044), with r²SCAN+rVV10's static polarisabilities and the far atoms' potentials.", "lab_check_and_known_error": "This kind missed its lab check for levels, sites and ionisation energies, and passed it for the type of doping. The levels were measured by tunnelling in Mo and W dichalcogenides on substrates, while these sheets are free, and are themselves uncertain by 0.1 to 0.35 eV. With spin–orbit shifts added, HSE06's one-electron levels missed 21 measured depths by 0.30 eV on average (14% of the gap, against a mark of 10%), mostly by being shallower, and ordered 87% of clearly different pairs rightly. Its charge transition levels missed 12 by 0.29 eV (15%), the screened hybrid's by 0.27 (14%), and both ordered only 55% rightly. HSE06 had the measured type of doping in 24 of 26 cases, and the site, shape or spin in 10 of 14, some of them measured on thicker crystals, and two hosts' ionisation energies missed by 3% on average. Before doubtful measurements were set aside those were 25 of 29, 10 of 15 and, for three hosts, 6%. No formation energy was checked against a measurement. In r²SCAN+rVV10, and mostly in Mo and W dichalcogenides, a cell about twice as large moved formation energies and levels by 0.02 eV on average (under 1% of the mean energy or gap), though a shallow carrier's can move by 0.2. In that functional VASP repeated 49 formation energies to 0.02 eV on average (0.7% of their mean size), and 99 levels to under 0.01 eV (0.3% of the gap). In 59 cases from across this kind, a search with three times the starts found an HSE06 state that was over 0.1 eV lower (4% of a typical gap) at 10 of 195 charges, by up to 0.85 eV, though at none in a Mo or W dichalcogenide.", "definitions": "A defect counts as named while its guests stay near their sites and no other atom leaves its own by most of a bond. Other defects of the same atoms, such as swaps, weren't searched in full. Charge transition levels are thermodynamic, between the lowest shapes and spins found at each charge, and include the weakly screened energy of charging a sheet in vacuum. Of the band gaps, only the screened hybrid's and G₀W₀'s have that energy too, so a level just beyond another method's edge (a negative depth) can be inside a free sheet's gap. The screened hybrid's depths can be a few tenths of an eV too large, as its gap is mostly wider than G₀W₀'s and lacks spin–orbit coupling. A substrate or a dielectric would narrow the gap, and make donors and acceptors shallower. A carrier spreads over the cell if its mean weight on the outer half of the atoms is over 60% of that on all. A charge that is only such a carrier isn't counted, and a method that doesn't hold a charge has no value for its levels. A defect that is positive at mid-gap acts as a donor, and one that is negative as an acceptor, while a neutral one may still be a deep trap. There two charges are given where a level lies within 0.1 eV, and a neutral defect's spread carrier counts as given up. The screening length is 2π times the in-plane polarisability. One-electron levels are Kohn–Sham eigenvalues above that method's valence band, aligned by the far atoms with no charge correction. They're among the ten bands on either side of the last filled one, less those that spread over the cell. Without spin or spin–orbit coupling each holds two electrons. HSE06's solid reservoirs have r²SCAN+rVV10's cells, which are scaled to its own minimum unless they hold layers, chains or molecules. In a limit that is rich in one of the host's elements, the monolayer sets the other's, and no further compound is considered. A method in which the monolayer is unstable against its elements has no such limits. Heights count from the bent sheet, and nearest atoms are in Å from the defect's middle, with z along the normal. Moments are Hirshfeld's. A small v is a vacancy.", "notes": ["The neutral bridging form probably wouldn't last. ", "In HSE06 neutral O_ad is metastable, since the same atoms are lower as another defect, which is described at the end. No barrier between them was calculated, and no other neutral value is of that form.", "At the charge +1 the atoms ended as another defect than HSE06's, or didn't settle, in rev-vdW-DF2, so those values are left out.", "At the charge 0 the atoms ended as another defect than HSE06's, or didn't settle, in r²SCAN+rVV10, rev-vdW-DF2 and r²SCAN+rVV10 with spin–orbit coupling, so those values are left out.", "At the charge -1, HSE06 didn't hold a further electron at the defect."], "host_values": {"lattice_constants_Å": {"HSE06": [3.649], "r²SCAN+rVV10": [3.633], "rev-vdW-DF2": [3.629]}, "bonds_in_HSE06_Å": {"Hf–S": [2.55]}, "band_gap_eV": {"HSE06": 2.18, "screened hybrid": 3.05, "r²SCAN+rVV10": 1.63, "rev-vdW-DF2": 1.22, "r²SCAN+rVV10 with spin–orbit coupling": 1.56, "G₀W₀ from r²SCAN, on HSE06's structure": 3.04}, "valence_band_from_the_vacuum_eV": {"HSE06": -7.06, "screened hybrid": -7.5, "r²SCAN+rVV10": -6.71, "rev-vdW-DF2": -6.52, "r²SCAN+rVV10 with spin–orbit coupling": -6.64}, "static_screening_length_in_r²SCAN+rVV10_Å": 101.8, "carriers_trapped_by_the_perfect_sheet": {"about": "In the same cells and methods, the sheet with no defect was searched for a pair of holes or of electrons that traps itself, from joined atoms and broken bonds, and in HSE06 for a single carrier, from a few distortions. A positive depth means that they are lower trapped than in the band, and a negative one that the state is metastable. No barrier to trapping was calculated, and none of this was checked against a measurement.", "states": [{"carriers": "two holes", "structure_in_HSE06": "Of the host's atoms, these have drawn together: S–S from 3.65 to 2.09 Å. Of the host's atoms, these have drawn apart: Hf–S from 2.55 to 3.66 Å (×2). The sheet bends by 0.2 Å across the cell.", "transition": "(+2/0)", "above_the_valence_band_eV": {"HSE06": -0.27, "screened hybrid": 0.06, "r²SCAN+rVV10": -0.7}}]}, "formation_energy_eV_per_formula_unit": {"HSE06": -5.32, "r²SCAN+rVV10": -5.21, "rev-vdW-DF2": -4.72}}, "formation_energy_when_neutral_eV": {"caution": "Some of these results are doubtful; see the notes after them.", "from O₂ gas": {"HSE06": -0.44}, "notes_on_the_results": {"caution": ["At the charge 0 the same atoms were 1.1 eV lower as another defect, in HSE06, which isn't counted."]}}, "energy_released_as_the_free_neutral_atom_joins_the_sheet_eV": {"HSE06": 3.16}, "charge_with_the_Fermi_level_at_mid_gap": {"HSE06": "0", "screened hybrid": "0"}, "charges_stable_within_the_gap": {"HSE06": [2, 0], "screened hybrid": [2, 0, -2]}, "charge_transition_levels": [{"transition": "(+2/+1)", "caution": "Some of these results are doubtful; see the notes after them.", "from_the_vacuum_eV": {"HSE06": -6.79, "screened hybrid": -6.91, "r²SCAN+rVV10": -6.99, "r²SCAN+rVV10 with spin–orbit coupling": -7.0}, "above_the_valence_band_eV": {"HSE06": 0.27, "screened hybrid": 0.58, "r²SCAN+rVV10": -0.28, "r²SCAN+rVV10 with spin–orbit coupling": -0.36}, "below_the_conduction_band_eV": {"HSE06": 1.91, "screened hybrid": 2.47, "r²SCAN+rVV10": 1.9, "r²SCAN+rVV10 with spin–orbit coupling": 1.92}, "notes_on_the_results": {"caution": ["At the charge +2 the same atoms were 0.2 eV lower as another defect, in r²SCAN+rVV10's rough search, which isn't counted. In HSE06 the charge +1 is never the lowest (negative U)."]}}, {"transition": "(+1/0)", "caution": "Some of these results are doubtful; see the notes after them.", "from_the_vacuum_eV": {"HSE06": -7.03, "screened hybrid": -7.05}, "above_the_valence_band_eV": {"HSE06": 0.03, "screened hybrid": 0.45}, "below_the_conduction_band_eV": {"HSE06": 2.15, "screened hybrid": 2.61}, "notes_on_the_results": {"caution": ["At the charge 0 the same atoms were 1.1 eV lower as another defect, in HSE06, which isn't counted. In HSE06 the charge +1 is never the lowest (negative U)."]}}, {"transition": "(0/-2)", "caution": "Some of these results are doubtful; see the notes after them.", "from_the_vacuum_eV": {"HSE06": -4.72, "screened hybrid": -4.8}, "above_the_valence_band_eV": {"HSE06": 2.34, "screened hybrid": 2.7}, "below_the_conduction_band_eV": {"HSE06": -0.16, "screened hybrid": 0.36}, "notes_on_the_results": {"caution": ["At the charge 0 the same atoms were 1.1 eV lower as another defect, in HSE06, which isn't counted. At the charge -2 the same atoms were 1.9 eV lower as another defect, in r²SCAN+rVV10's rough search, which isn't counted. In the screened hybrid the two carriers come together (negative U), as no stable state was found at the charge -1."]}}, {"transition": "(+2/0)", "caution": "Some of these results are doubtful; see the notes after them.", "from_the_vacuum_eV": {"HSE06": -6.91, "screened hybrid": -6.98}, "above_the_valence_band_eV": {"HSE06": 0.15, "screened hybrid": 0.51}, "below_the_conduction_band_eV": {"HSE06": 2.03, "screened hybrid": 2.54}, "notes_on_the_results": {"caution": ["At the charge +2 the same atoms were 0.2 eV lower as another defect, in r²SCAN+rVV10's rough search, which isn't counted. At the charge 0 the same atoms were 1.1 eV lower as another defect, in HSE06, which isn't counted."]}}], "agreement_of_the_methods": "HSE06 and screened hybrid agree on its charge at mid-gap. From the vacuum, the 3 functionals' (+2/+1) levels span 0.20 eV, or 9% of HSE06's gap. From the vacuum, the 2 functionals' (+1/0) levels span 0.02 eV, or 1% of HSE06's gap. From the vacuum, the 2 functionals' (0/-2) levels span 0.08 eV, or 4% of HSE06's gap. From the vacuum, the 2 functionals' (+2/0) levels span 0.07 eV, or 3% of HSE06's gap.", "states": [{"charge": 2, "method": "HSE06", "net_spin_μB": 0, "structure": "One S lies 0.57 Å outwards and 1.31 Å sideways from a site of S, with 1 O at 1.57 Å, 1 S at 2.13 Å and 1 Hf at 2.58 Å. From it, that site's other neighbours are 2 Hf at 3.41 and 4.06 Å. One O lies 0.19 Å outwards and 0.85 Å sideways from a site of S, with 1 S at 1.57 Å and 1 Hf at 2.05 Å. Of the host's atoms, these have drawn apart: Hf–S from 2.55 to 3.22 Å. The sheet bends by 0.2 Å across the cell.", "Bader_charges_e": ["S +0.73", "O -1.31"], "one_electron_levels_in_the_gap_eV": {"HSE06": [], "r²SCAN+rVV10 with spin–orbit coupling": []}, "charge_correction_eV": 1.91, "nearest_atoms": ["S 0.49 0.59 1.95", "O -0.49 -0.59 1.62", "Hf -0.79 -2.05 0.22", "S 2.54 0.16 1.57", "Hf 1.21 1.42 -0.38", "Hf -2.84 1.38 -0.23", "S 1.14 -3.12 1.49", "S 1.16 3.44 1.20", "S -2.65 -3.03 1.53", "S 0.96 -0.88 -1.33", "S -2.49 -0.87 -1.27", "S -2.53 3.31 1.32", "S -0.80 2.26 -1.50", "S -4.35 0.28 1.42"], "next_states_found": [{"higher_by_eV": {"HSE06": 0.94}, "net_spin_μB": 0, "structure": "One O lies 0.33 Å beyond the sheet's outer plane of atoms, with 1 S at 1.54 Å and 1 Hf at 2.18 Å. Of the host's atoms, these have drawn apart: Hf–S from 2.55 to 3.41 Å. The sheet bends by 0.3 Å across the cell."}]}, {"charge": 1, "method": "HSE06", "net_spin_μB": 1, "structure": "One O lies 0.35 Å beyond the sheet's outer plane of atoms, with 1 S at 1.57 Å and 1 Hf at 2.09 Å. Of the host's atoms, these have drawn apart: Hf–S from 2.55 to 3.33 Å. The sheet bends by 0.1 Å across the cell.", "largest_moments_μB": ["S 0.42", "O 0.25", "S 0.05", "S 0.05"], "Bader_charges_e": ["O -1.22"], "one_electron_levels_in_the_gap_eV": {"HSE06": ["0.89: down, empty, 65% on S, 20% on O, 15% on Hf"], "r²SCAN+rVV10 with spin–orbit coupling": ["0.11: empty"]}, "charge_correction_eV": 0.47, "nearest_atoms": ["O 0.00 0.00 1.83", "S 1.36 -0.78 1.82", "Hf -1.19 0.68 0.25", "S -1.10 2.84 1.56", "S -3.01 -0.47 1.56", "Hf 2.76 0.62 -0.17", "Hf 0.84 -2.70 -0.17", "S -1.01 -1.38 -1.24", "S 0.69 1.56 -1.24", "S 2.63 2.60 1.43", "S -0.93 -3.58 1.43"], "next_states_found": [{"higher_by_eV": {"HSE06": 0.56}, "net_spin_μB": 1, "structure": "One O lies 1.46 Å beyond the sheet's outer plane of atoms, in line with a site of S along the normal, with 1 S at 1.50 Å."}, {"higher_by_eV": {"HSE06": 1.3}, "net_spin_μB": 1, "structure": "One S lies 0.56 Å outwards and 1.30 Å sideways from a site of S, with 1 O at 1.57 Å, 1 S at 2.13 Å and 1 Hf at 2.57 Å. From it, that site's other neighbours are 2 Hf at 3.41 and 4.05 Å. One O lies 0.19 Å outwards and 0.85 Å sideways from a site of S, with 1 S at 1.57 Å and 1 Hf at 2.06 Å. Of the host's atoms, these have drawn apart: Hf–S from 2.55 to 3.21 Å. The sheet bends by 0.2 Å across the cell."}]}, {"charge": 0, "method": "HSE06", "net_spin_μB": 0, "structure": "One O lies 0.19 Å beyond the sheet's outer plane of atoms, with 1 S at 1.63 Å and 1 Hf at 1.94 Å. Of the host's atoms, these have drawn apart: Hf–S from 2.55 to 3.38 Å. The sheet bends by 0.2 Å across the cell.", "Bader_charges_e": ["O -1.26"], "one_electron_levels_in_the_gap_eV": {"HSE06": []}, "nearest_atoms": ["O 0.00 0.00 1.82", "S 1.41 -0.80 1.99", "Hf -1.21 0.70 0.47", "S -3.12 -0.43 1.65", "S -1.18 2.93 1.65", "Hf 0.80 -2.59 0.18", "Hf 2.66 0.62 0.17", "S -1.02 -1.37 -1.08", "S 0.69 1.58 -1.07", "S -1.04 -3.60 1.61", "S 2.60 2.72 1.61"], "next_states_found": [{"higher_by_eV": {"HSE06": 1.23}, "net_spin_μB": 0, "structure": "One O lies 1.48 Å beyond the sheet's outer plane of atoms, in line with a site of S along the normal, with 1 S at 1.50 Å."}]}, {"charge": -2, "method": "HSE06", "net_spin_μB": 0, "structure": "One Hf lies 1.19 Å along the normal from a site of Hf, with 1 O at 1.76 Å, 6 S at 2.59 (×3) and 3.09 (×3) Å and 6 Hf at 3.81 Å. One O lies 1.53 Å beyond the sheet's outer plane of atoms, in line with a site of Hf along the normal, with 1 Hf at 1.76 Å. The sheet bends by 0.3 Å across the cell.", "Bader_charges_e": ["Hf +2.25", "O -1.05"], "one_electron_levels_in_the_gap_eV": {"HSE06": [], "r²SCAN+rVV10 with spin–orbit coupling": ["0.08 (×4): filled"]}, "charge_correction_eV": 2.08, "nearest_atoms": ["Hf 0.00 0.00 1.51", "O 0.00 0.00 3.27", "S 1.69 0.97 -0.89", "S -1.69 0.97 -0.89", "S 0.00 -1.95 -0.89", "S 0.00 2.56 1.89", "S -2.22 -1.28 1.89", "S 2.22 -1.28 1.89", "Hf -1.80 3.12 0.26", "Hf 1.80 3.12 0.26", "Hf -3.60 0.00 0.26", "Hf 3.60 0.00 0.26", "Hf 1.80 -3.12 0.26", "Hf -1.80 -3.12 0.26"]}], "the_same_neutral_atoms_as_another_defect": {"lower_by_eV": {"HSE06": 1.11}, "method": "HSE06", "net_spin_μB": 0, "structure": "One S lies 0.56 Å outwards and 0.86 Å sideways from a site of S, with 1 S at 2.07 Å and 2 Hf at 2.60 and 2.62 Å. From it, that site's other neighbours are 1 Hf at 3.81 Å. One S lies 0.57 Å outwards and 1.22 Å sideways from a site of S, with 1 S at 2.07 Å and 2 Hf at 2.59 and 2.63 Å. One O lies 0.81 Å inwards and 0.14 Å sideways from a site of S, with 3 Hf at 2.08 and 2.10 (×2) Å. Those two sites are 3.65 Å apart, in one plane of atoms. The sheet bends by 0.2 Å across the cell."}, "run_times": ["r²SCAN+rVV10 single point in our DFT code (36 atoms): 14 s on 4 vCPUs (AMD EPYC).", "r²SCAN+rVV10 rough relaxations of the search, up to eight in turn, in our DFT code, 17 runs (37 atoms): 75 to 1,098 s each on 4 vCPUs (AMD EPYC, Intel Xeon).", "relaxations with a learned potential, and not DFT (37 atoms): 8 s on one shared H100.", "relaxations with the learned potential PET-MAD, and not DFT (37 atoms): 145 s on 16 vCPUs (AMD EPYC).", "r²SCAN+rVV10 single point in our DFT code, 6 runs (108 to 109 atoms): 45 to 152 s each on 16 vCPUs (AMD EPYC, Intel Xeon).", "r²SCAN+rVV10 relaxation in our DFT code, 9 runs (109 atoms): 70 to 609 s each on 16 vCPUs (AMD EPYC, Intel Xeon).", "HSE06 single point in our DFT code (108 atoms): 14 s on one H200.", "HSE06 relaxation in our DFT code, 11 runs (109 atoms): 14 to 40 s each on one H200.", "HSE06 relaxation in our DFT code, 3 runs (109 atoms): 494 to 3,644 s each on 16 vCPUs (AMD EPYC, Intel Xeon).", "r²SCAN+rVV10 search for a lower electronic state in our DFT code, 5 runs (109 atoms): 255 to 336 s each on 16 vCPUs (AMD EPYC).", "HSE06 search for a lower electronic state in our DFT code, 3 runs (109 atoms): 56 to 179 s each on one H200.", "HSE06 relaxation in our DFT code (109 atoms): 64 s on one H100.", "screened hybrid single point in our DFT code (108 atoms): 819 s on 16 vCPUs (AMD EPYC).", "screened hybrid single point with a search for a lower electronic state in our DFT code, 2 runs (109 atoms): 57 to 60 s each on one H200.", "rev-vdW-DF2 single point in our DFT code (108 atoms): 36 s on 16 vCPUs (AMD EPYC).", "rev-vdW-DF2 relaxation with a search for a lower electronic state in our DFT code, 4 runs (109 atoms): 104 to 603 s each on 16 vCPUs (AMD EPYC, Intel Xeon).", "r²SCAN+rVV10 spin–orbit single point in our DFT code (108 atoms): 107 s on 32 vCPUs (AMD EPYC).", "r²SCAN+rVV10 spin–orbit single point with a search for a lower electronic state in our DFT code (109 atoms): 26 s on one H100.", "HSE06 search for a lower electronic state in our DFT code (109 atoms): 64 s on one H100.", "screened hybrid single point with a search for a lower electronic state in our DFT code (109 atoms): 160 s on one H100.", "r²SCAN+rVV10 spin–orbit single point with a search for a lower electronic state in our DFT code, 2 runs (109 atoms): 24 to 39 s each on one H200.", "HSE06 search for a lower electronic state in our DFT code, in which at least one calculation stopped for want of memory (109 atoms): 2,508 s on 16 vCPUs (Intel Xeon).", "HSE06 search for a lower electronic state in our DFT code (109 atoms): 1,097 s on 60 vCPUs (AMD EPYC).", "screened hybrid single point with a search for a lower electronic state in our DFT code (109 atoms): 1,784 s on 32 vCPUs (AMD EPYC).", "r²SCAN+rVV10 spin–orbit single point with a search for a lower electronic state in our DFT code (109 atoms): 348 s on 32 vCPUs (AMD EPYC)."]}